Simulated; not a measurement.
{"formula": "SrAg3In9", "space_group": "C2/m", "property": "optical response and colour of a metal", "method": {"name": "r²SCAN", "program": "dft", "known_error": "In our tests on 21 metals, its reflectance near 633 nm missed the measured one by 4 percentage points in the median, but by 19 to 28 in copper, TiN and AuAl₂, and in an earlier test by 38 in VN."}, "notes": ["The spectrum is that of independent particles, without local fields or spin–orbit coupling. The free electrons' damping isn't calculated, but taken as 0.1 eV. The transitions between bands are smeared by 0.1 eV, and their lifetimes, which would smooth peaks and dips, are left out.", "A reflectance is a flat surface's at normal incidence, and the colour is that of its mirror reflection in daylight. They and ε are means over polarisations. The film is free-standing and has that mean ε, and the sunlight is AM1.5G. The sphere is far smaller than the wavelength, and a value for a range is a mean over photon energy.", "r²SCAN puts the filled d bands of Ag too high, so any transitions from them begin too low, in a true metal by some tenths of an eV.", "The lowest plasmon is taken as the first energy at which ε₁ rises through zero with an ε₂ under 2, or under 5 if that zero is sharp. The strongest peak of energy loss can lie far higher. Over 8 eV ε₁ often grazes zero, so the plasmon can be many eV wide, and another zero could have counted. Its energy hasn't been tested against measurement."], "values": {"unscreened_plasma_energy_of_free_electrons_eV": 5.7, "least_unscreened_plasma_energy_over_polarisations_eV": 4.85, "polarisation_of_plasmon_and_onset": "in the direction in which the crystal conducts best", "lowest_plasmon_eV": 10.75, "interband_onset_eV": null, "reflectance_percent": {"450 nm": 80, "550 nm": 80, "633 nm": 79, "650 nm": 79}, "permittivity_at_633_nm": {"ε1": -26, "ε2": 24}, "interband_ε2": {"0.5 eV": 139, "0.75 eV": 93, "1 eV": 73, "1.25 eV": 49, "1.5 eV": 34, "2 eV": 23, "3 eV": 7.8, "5 eV": 2.0}, "plasmonic_quality_−ε1/ε2_at_633_nm": 1.1, "colour_CIELAB": {"L*": 91, "a*": 0, "b*": -1, "C*": 1}, "sunlight_absorbed_by_an_opaque_piece_percent": 19, "daylight_through_a_10_nm_film_percent": 15, "width_of_hyperbolic_range_eV": 0.0, "absorption_of_a_small_sphere_in_water_um2_per_um3": {"400 to 700 nm": 7.6, "700 to 1350 nm": 2.0}, "mean_interband_ε2_from_800_to_2500_nm": 72}, "structure": {"cell": {"a": 5.905, "b": 14.964, "c": 7.632, "beta": 110.65}, "sites": [["Sr", "2a", 0, 0, 0], ["Ag", "2d", 0, 0.5, 0.5], ["Ag", "4e", 0.25, 0.25, 0], ["In", "2c", 0, 0, 0.5], ["In", "8j", 0.0921, 0.3905, 0.2126], ["In", "8j", 0.1649, 0.1796, 0.3418]], "relaxed_in": "r²SCAN", "starting_structure": "a calculated one from the Alexandria database"}, "ground_state": {"method": "r²SCAN", "program": "dft", "energy_above_hull_meV_per_atom": 55, "magnetic_order": "none"}, "notes_on_the_results": {"notes": ["The free electrons' plasma energy is 5.70 eV (6.7 along b, 5.4 nearly perpendicular to the bc plane and 4.8 at 3° from c). The plasmon is given for light polarised in the direction in which the crystal conducts best. With the transitions between bands, the lowest plasmon lies at 10.75 eV, where that polarisation's ε₁ rises through zero and ε₂, with the free electrons' part, is 0.46.", "For light polarised in the direction in which the crystal conducts best, the ε₂ of the transitions between bands is already over 1 at 0.3 eV, the lowest energy that is looked at, so no onset is given. A clear window, in which it stays under 1 just above the plasmon, is looked for only where the plasmon lies under 5 eV.", "At 633 nm, by axis, ε is −30 + 18i along b, −28 + 25i at 50° from a and −20 + 31i at 30° from c. Depending on the polarisation, the reflectance runs from 73 to 84%, a contrast of 11 points.", "The absorption of a small sphere of it in water has no strong, clear peak between 0.5 and 5 eV, but rises to 215 μm² per μm³ by 5 eV. The sphere's plasmon needs ε₁ near −3.5 and a small ε₂."]}, "run_times": {"this_property": ["r²SCAN single point with independent-particle optics (13 atoms, 240 k-points, 187 bands, k·p interpolation between the k-points): 2.4 min on 16 vCPUs (Intel Xeon)."]}}